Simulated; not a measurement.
{"series": "cyclo[CH(O)CHCHCHCHCH]* + O* → cyclo[CCH(O)CHCHCHCH]* + OH*, on the clean faces of conductors", "what_changes": "the face", "about": "These values are gathered from the members' own records, and the series may have further members that aren't given here. A pair of members is compared in the methods that have both. The methods disagree on it if two put it in opposite orders, each by more than any stated margin, and it's otherwise too close to tell if one is within that margin. Signs are counted likewise. A percentage is null where the mean size is within the margin. Agreement between methods doesn't show that they're right.", "quantities": [{"quantity": "the reaction's energy, in eV", "methods_and_checks": ["Plane-wave PAW DFT. rev-vdW-DF2 made the structures and vibrations, from starts that learned potentials proposed, and r²SCAN+rVV10, optB88-vdW and RPBE are single points on those structures. optB88-vdW is close kin to rev-vdW-DF2, so their agreement shows little, and RPBE has no dispersion, so it binds large fragments too weakly. A star marks what is adsorbed. Each fragment is alone in its cell on a clean face, where a film that grows is crowded and rough. Energies are electronic, with no zero-point energy unless they say so. Against 9 binding energies of H, O and small molecules on Ru, Rh and Ir, derived from measurements, the mean absolute error was 0.33 eV (29% of the mean size) in rev-vdW-DF2, 0.49 (43%) in r²SCAN+rVV10, 0.33 (29%) in optB88-vdW and 0.29 (25%) in RPBE. In rev-vdW-DF2, all of them were too strong. RPBE's error is mostly that of NH₃ and two alkanes, which it binds too weakly or not at all. In rev-vdW-DF2, 7 differences between them of over 0.2 eV (0.61 on average) were 25% off, and 100% had the right sign. So rev-vdW-DF2 missed our pass mark (0.2 eV and 25%, with differences under 50% off and 85% right in sign). Trends between faces are barely tested. No measured case had a halogen, a precursor or a large ligand, or was on Mo or a compound."], "members": [{"member": "Mo(111)", "rev-vdW-DF2": 0.38, "r²SCAN+rVV10": 0.34, "optB88-vdW": 0.41, "RPBE": 0.22}, {"member": "Ru(10-11)", "rev-vdW-DF2": 0.66, "r²SCAN+rVV10": 0.65, "optB88-vdW": 0.68, "RPBE": 0.69}], "agreement": {"margin": 0.05, "all methods but RPBE": {"on_each_member's_sign": {"agree": 2, "disagree": 0}, "on_each_pair's_order": {"agree": 1, "disagree": 0}}, "all methods": {"on_each_member's_sign": {"agree": 2, "disagree": 0}, "on_each_pair's_order": {"agree": 1, "disagree": 0}}, "r²SCAN+rVV10 against rev-vdW-DF2": {"on_each_member's_sign": {"agree": 2, "disagree": 0}, "on_each_pair's_order": {"agree": 1, "disagree": 0}, "mean_difference": -0.025, "mean_absolute_difference_as_percent_of_the_mean_size": 4.8, "mean_absolute_difference_in_changes_between_members_as_percent_of_their_mean_size": 10.7}, "optB88-vdW against rev-vdW-DF2": {"on_each_member's_sign": {"agree": 2, "disagree": 0}, "on_each_pair's_order": {"agree": 1, "disagree": 0}, "mean_difference": 0.025, "mean_absolute_difference_as_percent_of_the_mean_size": 4.8, "mean_absolute_difference_in_changes_between_members_as_percent_of_their_mean_size": 3.6}, "RPBE against rev-vdW-DF2": {"on_each_member's_sign": {"agree": 2, "disagree": 0}, "on_each_pair's_order": {"agree": 1, "disagree": 0}, "mean_difference": -0.065, "mean_absolute_difference_as_percent_of_the_mean_size": 18.3, "mean_absolute_difference_in_changes_between_members_as_percent_of_their_mean_size": 67.9}}}, {"quantity": "the barrier, as the rise from the reactants to the highest of them, the top and the products, in eV", "methods_and_checks": ["Plane-wave PAW DFT. rev-vdW-DF2 made the structures and vibrations, from starts that learned potentials proposed, and r²SCAN+rVV10, optB88-vdW and RPBE are single points on those structures. optB88-vdW is close kin to rev-vdW-DF2, so their agreement shows little, and RPBE has no dispersion, so it binds large fragments too weakly. A star marks what is adsorbed. Each fragment is alone in its cell on a clean face, where a film that grows is crowded and rough. Energies are electronic, with no zero-point energy unless they say so. Against 15 barriers of small molecules on Ru, Rh, Ir and NiAl, derived from measurements (three are those of functionals that match molecular beams, one of them RPBE), the mean absolute error was 0.41 eV (46% of the mean size) in rev-vdW-DF2, 0.50 (55%) in r²SCAN+rVV10, 0.35 (39%) in optB88-vdW and 0.16 (18%) in RPBE. On average rev-vdW-DF2 put the 7 from the gas 0.56 eV (77%) too low, the 5 splittings on the surface 0.29 eV (31%) too low and the 3 recombinations 0.28 eV (22%) too high. In rev-vdW-DF2, 29 differences between them of over 0.2 eV (0.87 on average) were 58% off, and 86% had the right sign. So rev-vdW-DF2 missed our pass mark (0.2 eV and 25%, with differences under 50% off and 85% right in sign). RPBE met it. Trends between faces are barely tested. No measured case had a halogen, a precursor or a large ligand, or was on Mo or a silicide."], "members": [{"member": "Mo(111)", "rev-vdW-DF2": 1.49, "r²SCAN+rVV10": 1.64, "optB88-vdW": 1.45, "RPBE": 1.32}, {"member": "Ru(10-11)", "rev-vdW-DF2": 1.62, "r²SCAN+rVV10": 1.71, "optB88-vdW": 1.64, "RPBE": 1.68}], "agreement": {"margin": 0.05, "all methods but RPBE": {"on_each_member's_sign": {"agree": 2, "disagree": 0}, "on_each_pair's_order": {"agree": 1, "disagree": 0}}, "all methods": {"on_each_member's_sign": {"agree": 2, "disagree": 0}, "on_each_pair's_order": {"agree": 1, "disagree": 0}}, "r²SCAN+rVV10 against rev-vdW-DF2": {"on_each_member's_sign": {"agree": 2, "disagree": 0}, "on_each_pair's_order": {"agree": 1, "disagree": 0}, "mean_difference": 0.12, "mean_absolute_difference_as_percent_of_the_mean_size": 7.7, "mean_absolute_difference_in_changes_between_members_as_percent_of_their_mean_size": 46.2}, "optB88-vdW against rev-vdW-DF2": {"on_each_member's_sign": {"agree": 2, "disagree": 0}, "on_each_pair's_order": {"agree": 1, "disagree": 0}, "mean_difference": -0.01, "mean_absolute_difference_as_percent_of_the_mean_size": 1.9, "mean_absolute_difference_in_changes_between_members_as_percent_of_their_mean_size": 46.2}, "RPBE against rev-vdW-DF2": {"on_each_member's_sign": {"agree": 2, "disagree": 0}, "on_each_pair's_order": {"agree": 1, "disagree": 0}, "mean_difference": -0.055, "mean_absolute_difference_as_percent_of_the_mean_size": 7.4, "mean_absolute_difference_in_changes_between_members_as_percent_of_their_mean_size": 176.9}}}]}